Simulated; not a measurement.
{"formula": "C10H10Br4Cl2N2O2U", "space_group": "P-1", "property": "band gap", "method": {"name": "HSE06, without phonons or spin–orbit coupling, but for the values that name the coupling", "program": "dft", "known_error": ""}, "notes": ["The change that spin–orbit coupling makes to the gap is from HSE06 made self-consistent with it.", "Coordinates of k are in the reciprocal axes of the conventional cell."], "values": {"band_gap_eV": 3.73, "gap_type": "indirect", "valence_top_at": "zone-boundary point k = (0.5, 0, 0.5)", "conduction_bottom_at": "zone-boundary point k = (0, 0, 0.5)", "least_direct_gap_eV": 3.77, "least_direct_gap_at": "zone-boundary point k = (0.5, 0, 0.5)", "band_gap_with_spin_orbit_eV": 3.36, "least_direct_gap_with_spin_orbit_eV": 3.39}, "structure": {"cell": {"a": 6.937, "b": 8.105, "c": 9.148, "alpha": 89.42, "beta": 73.84, "gamma": 71.41}, "sites": [["N", "2i", 0.4613, 0.7453, 0.2147], ["H", "2i", 0.1167, 0.7486, 0.5524], ["H", "2i", 0.2558, 0.9496, 0.3717], ["H", "2i", 0.3314, 0.4635, 0.9389], ["H", "2i", 0.454, 0.6823, 0.7737], ["H", "2i", 0.4862, 0.1699, 0.8564], ["U", "1a", 0, 0, 0], ["C", "2i", 0.2357, 0.698, 0.4439], ["C", "2i", 0.3104, 0.8095, 0.347], ["C", "2i", 0.3216, 0.5197, 0.3997], ["C", "2i", 0.4537, 0.4261, 0.8304], ["C", "2i", 0.4778, 0.4561, 0.261], ["O", "2i", 0.1929, 0.7986, 0.0125], ["Br", "2i", 0.214, 0.1847, 0.1241], ["Br", "2i", 0.2452, 0.0174, 0.7029], ["Cl", "2i", 0.2424, 0.3744, 0.5186]], "relaxed_in": "r²SCAN+rVV10", "starting_structure": "a measured one from the Crystallography Open Database"}, "ground_state": {"method": "r²SCAN+rVV10", "program": "dft", "energy_above_hull_meV_per_atom": 193, "band_gap_eV": 2.35, "band_gap_with_spin_orbit_eV": 2.12, "magnetic_order": "none"}, "notes_on_the_results": {"notes": ["A uranyl group also absorbs light from about 2.5 eV (Skrodzki et al., 2018, Sci. Rep. 8, 11629), by an excitation within the group, which a band gap leaves out."]}, "run_times": {"this_property": ["HSE06 single point with band energies (31 atoms, 24 k-points, bands at 6 k-points): 6.2 min on 32 vCPUs (Intel Xeon).", "HSE06 single point with band energies (31 atoms, 12 k-points, bands at 4 k-points): 2.2 min on 16 vCPUs (Intel Xeon).", "HSE06+SOC single point with band energies (31 atoms, 12 k-points, bands at 4 k-points): 11 min on 32 vCPUs (Intel Xeon).", "Together these used 9.9 vCPU-hours."]}}